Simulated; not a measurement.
{"formula": "RbY2CuS4", "space_group": "Cmcm", "property": "large polarons", "method": {"name": "r²SCAN, by Fröhlich's model and Feynman's solution of it, from the band masses, the Born charges and the vibrations at Γ", "program": "dft", "known_error": "In our tests on six simple semiconductors and halides, the electrons' coupling lay within 20% of the value that follows from measurements in five (listed by Devreese, arXiv:cond-mat/0004497) and was half of it in CuCl (whose measured phonon we took from memory), and holes, edges of d or f bands and compounds of Pb, Bi or Po weren't tested."}, "notes": ["Masses are in electron masses, at the polar phonons' energy from each band edge, and α is the Fröhlich coupling. The model leaves out short-range forces, which can trap a carrier whatever its α.", "Here k is in the reciprocal vectors of the cell that is given.", "The remaining notes are on the crystal's structure and ground state.", "r²SCAN puts Cu's and Ag's filled d levels too high, so such a compound's gap is typically 0.6 to 1.1 eV too narrow, and can close."], "caution": "Some of these results are doubtful; see the notes after them.", "structure": {"cell": {"a": 3.975, "b": 13.706, "c": 13.747}, "sites": [["Rb", "4c", 0, 0.107, 0.25], ["Y", "8f", 0, 0.3656, 0.0618], ["Cu", "4c", 0, 0.8343, 0.25], ["S", "4a", 0, 0, 0], ["S", "4c", 0, 0.424, 0.25], ["S", "8f", 0, 0.2601, 0.6092]], "relaxed_in": "r²SCAN", "starting_structure": "a calculated one from the Materials Cloud three-dimensional crystals database, as copied in the data set Massive Atomic Diversity"}, "values": {"electron_frohlich_coupling": 1.76, "electron_polaron_binding_meV": 63, "electron_polaron_mass_m_e": 1.0, "hole_frohlich_coupling": 2.01, "hole_polaron_binding_meV": 72, "hole_polaron_mass_m_e": 1.4, "mean_longitudinal_polar_phonon_meV": 35}, "ground_state": {"method": "r²SCAN", "program": "dft", "energy_above_hull_meV_per_atom": 0, "magnetic_order": "none"}, "notes_on_the_results": {"notes": ["ε∞ is 5.74 and ε₀ is 13.3, and 1/ε∞ − 1/ε₀, as a mean over directions, is 0.0988. The longitudinal polar modes that screen most lie between 26 and 41 meV.", "Electrons, at the zone-boundary point k = (0, 1, 0): the conductivity mass is 0.67, and α uses ⟨√m⟩² = 0.80. Summed over the polar modes, α is 1.76, and with a mean phonon of 35 meV the length √(ħ/2mω) is 11.7 Å. The polaron is bound by 62.9 meV, and its mass is 1.0. With the band's anisotropy, the coupling is taken to add to the polaron's mass as α = 2.14 would in a round band. By direction and band, the masses run from about 0.33 to 2.1 or more, so one mass stands for them only roughly.", "Holes, at Γ: the conductivity mass is 0.82, and α uses ⟨√m⟩² = 1.0. Summed over the polar modes, α is 2.01, and with a mean phonon of 35 meV the length √(ħ/2mω) is 10.3 Å. The polaron is bound by 72.2 meV, and its mass is 1.4. With the band's anisotropy, the coupling is taken to add to the polaron's mass as α = 2.51 would in a round band. By direction and band, the masses run from about 0.38 to 3.1 or more, so one mass stands for them only roughly.", "With so narrow a calculated gap, ε∞ and a light band's mass can be far off, and the polarons' values with them."]}, "run_times": {"this_property": ["r²SCAN DFPT Γ-point phonons, permittivity and Born charges with their ground state (16 atoms, 80 k-points, further k-points of its own for the field's response): 2.2 min on 16 vCPUs (Intel Xeon).", "r²SCAN single point with band energies, 2 runs (16 atoms, 24 k-points, bands at 56 k-points): 13 to 28 s each on 16 vCPUs (Intel Xeon).", "Together these used 46 vCPU-minutes."]}}